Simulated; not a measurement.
{"material": "amorphous As₃₆Ge₁₆Se₃₇.₄Te₁₀.₆", "family": "chalcogenide glasses", "design": {"Ge": 16, "As": 36, "Sb": 0, "Si": 0, "Ga": 0, "chalcogens": {"Se": 78, "Te": 22}}, "nominal_atomic_percent": {"As": 36, "Ge": 16, "Se": 37.44, "Te": 10.56}, "method": "A learned potential (a NEP fitted to r²SCAN-D3) cooled 16 melts of about 400 atoms from 1400 K at 0.5 K/ps in LAMMPS. The melts were cooled under 0.1 GPa, which was then released. The densities and neighbours are the potential's, at 300 K, over the 16 that stayed amorphous. The mean coordination counts an atom's neighbours, which lie within 1.18 times the sum of the covalent radii. The neighbours are counted in the same way. The rest are means over small cells, which the potential quenched faster. r²SCAN-D3 in the DFT code relaxed the atoms without spin, in a cell whose volume the potential had set, and HSE06 was run on the result. A gap lies between a cell's highest filled and lowest empty levels at Γ. The gap without tail states leaves about four orbitals per hundred atoms out of each band. The formation energy is from the elements' crystals, with no correction. The quench is many orders of magnitude faster than any real melt's, and the glass has no hydrogen or pores, so a deposited film may be denser or lighter. This composition may crystallise or unmix when it is really melted. In tests r²SCAN-D3 lowered the potential's resting cells by 20 to 75 meV/atom, so the potential's structures are approximate.", "check_against_measurements": {"summary": "This method's density was compared with 44 bulk chalcogenide glasses. It was 5% low on average and 12% low at worst, and a change between any two was off by 4.4% (root mean square). Between like glasses of one series it did no better than keeping the volume of an atom constant. The error follows the composition, for a reason that is unchecked. Ge–As–Se glasses with at most 25% Ge and at least 60% Se were 6 to 10% too light and GeS₂ 12%, while selenides with 33 to 40% Ge were within 2%, glasses with Ga within about 3%, and tellurides 0 to 5% too light. The number density is the same quantity over the known mean mass, so it has the same errors. No deposited film was compared, and nor was any gap, formation energy or coordination number.", "properties": {"density": {"bar": "met", "least_change_taken_as_resolved": "13%"}, "number density": {"bar": "met", "least_change_taken_as_resolved": "13%"}}}, "density_g_per_cm3": {"mean": 4.456, "standard_error": 0.011}, "atoms_per_nm3": {"mean": 32.869, "standard_error": 0.078}, "mean_coordination": {"mean": 2.702, "standard_error": 0.002}, "formation_energy_ev_per_atom": {"mean": -0.025, "standard_error": 0.004}, "r2scan_gap_ev": {"mean": 0.749, "standard_error": 0.114}, "r2scan_gap_without_tail_states_ev": {"mean": 1.428, "standard_error": 0.03}, "hse06_gap_ev": {"mean": 1.07, "standard_error": 0.157}, "hse06_gap_without_tail_states_ev": {"mean": 1.855, "standard_error": 0.036}, "each_glass_density_g_per_cm3": [4.5, 4.487, 4.381, 4.459, 4.379, 4.443, 4.505, 4.505, 4.449, 4.464, 4.384, 4.484, 4.491, 4.467, 4.442, 4.45], "neighbours": {"As": {"As": {"number": 1.471, "distance_angstrom": 2.513}, "Ge": {"number": 0.314, "distance_angstrom": 2.487}, "Se": {"number": 0.888, "distance_angstrom": 2.428}, "Te": {"number": 0.351, "distance_angstrom": 2.659}}, "Ge": {"As": {"number": 0.707, "distance_angstrom": 2.487}, "Ge": {"number": 0.078, "distance_angstrom": 2.512}, "Se": {"number": 2.695, "distance_angstrom": 2.402}, "Te": {"number": 0.462, "distance_angstrom": 2.648}}, "Se": {"As": {"number": 0.854, "distance_angstrom": 2.428}, "Ge": {"number": 1.152, "distance_angstrom": 2.402}, "Te": {"number": 0.022, "distance_angstrom": 2.582}}, "Te": {"As": {"number": 1.197, "distance_angstrom": 2.659}, "Ge": {"number": 0.7, "distance_angstrom": 2.648}, "Se": {"number": 0.077, "distance_angstrom": 2.582}, "Te": {"number": 0.139, "distance_angstrom": 2.842}}}, "small_cells": {"asked": 6, "relaxed": 6, "with_hse06": 6, "whose_relaxation_ended_early": 0, "with_crystalline_order": 0}, "run_times": ["a learned potential's quench at 0.5 K/ps in LAMMPS, 4 melts to a run, 4 runs (399 to 401 atoms): 7,173 to 7,351 s each on 4 vCPUs (AMD EPYC).", "a learned potential's quench of 6 small cells in LAMMPS (78 atoms): 299 s on 4 vCPUs (AMD EPYC).", "r²SCAN-D3 relaxation, 6 runs (78 to 83 atoms): 149 to 343 s each on 16 vCPUs (AMD EPYC).", "r²SCAN-D3 single point, 6 runs (78 to 83 atoms): 12 to 21 s each on 16 vCPUs (AMD EPYC).", "HSE06 single point, 6 runs (78 to 83 atoms): 41 to 81 s each on 16 vCPUs (AMD EPYC, Intel Xeon)."]}